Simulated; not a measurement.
{"formula": "HgGeI4", "space_group": "C2/m", "property": "orbital make-up of the electronic states", "method": {"name": "r²SCAN+rVV10, with Löwdin's projections of the states", "program": "our DFT code", "known_error": "In our tests on 61 crystals, our DFT code and VASP agreed within 0.05 eV on a centre and 1 point on a share nine times in ten, but another choice of orbitals often changes a share by 10 to 60% of itself, and typically moves a centre by 0.1 eV, or by 0.3 for an early metal's d and 0.7 for a metal's p."}, "notes": ["Our DFT code projects the states on free atoms' orbitals, made orthogonal by Löwdin's method, and our own script averages over energy, so counts and shares are approximate.", "A shell's centre is the mean energy of the middle 80% of its filled states, over all its element's atoms, and its marks are the means around their 10% and 90% points. Its count includes its share of the bonds, so a formally empty shell has one too.", "Energies are from the valence-band top, and states are counted down to −17 eV. A shell may have gaps between its marks, so its centre is a mean and needn't be a level. Weight in a distant band can pull a mark far out, and the centre too.", "The shares of the highest filled and the lowest empty state are means over any states that are degenerate with them. Those within 0.3 eV can differ, since a flatter band nearby can outweigh that state.", "These states are calculated without spin–orbit coupling, which would split Hg 5d and I 5p."], "caution": "Some of these results are doubtful; see the notes after them.", "values": {"filled_shells": {"Hg 5d": {"electrons_per_atom": 10.0, "centre_eV": -6.43, "lower_mark_eV": -6.6, "upper_mark_eV": -5.9}, "Ge 4s": {"electrons_per_atom": 2.0, "centre_eV": -6.47, "lower_mark_eV": -9.4, "upper_mark_eV": -0.3}, "Ge 4p": {"electrons_per_atom": 1.9, "centre_eV": null, "lower_mark_eV": null, "upper_mark_eV": -1.9}, "I 5p": {"electrons_per_atom": 5.3, "centre_eV": -1.96, "lower_mark_eV": -4.3, "upper_mark_eV": -0.5}}, "shares_within_0.3_eV_of_the_valence_band_top_percent": {"I 5p": 79, "Ge 4s": 18, "Hg 5d": 1, "Ge 4p": 1, "the rest": 1}, "shares_within_0.3_eV_of_the_conduction_band_bottom_percent": {"I 5p": 44, "Ge 4p": 1, "the rest": 55}, "shares_of_the_highest_filled_state_percent": {"I 5p": 80, "Ge 4s": 18, "Hg 5d": 1, "the rest": 1}, "shares_of_the_lowest_empty_state_percent": {"I 5p": 42, "Ge 4p": 1, "the rest": 57}}, "structure": {"cell": {"a": 15.554, "b": 4.254, "c": 7.304, "beta": 117.28}, "sites": [["Hg", "2a", 0, 0, 0], ["Ge", "2d", 0, 0.5, 0.5], ["I", "4i", 0.1279, 0, 0.465], ["I", "4i", 0.3727, 0, 0.0424]], "relaxed_in": "r²SCAN+rVV10", "starting_structure": "a calculated one from the Alexandria database"}, "ground_state": {"method": "r²SCAN+rVV10", "program": "our DFT code", "energy_above_hull_meV_per_atom": 26, "magnetic_order": "none"}, "notes_on_the_results": {"notes": ["Part of Ge 4p lies far down, among the s bands, which pull its lower mark down to −11.6 eV, and can pull its centre too, which comes out at −3.76 eV, so neither is given as a value.", "The rest of the states lies in shells that aren't named, such as most elements' outer s, or in no orbital, as between the atoms. At the conduction-band bottom it is so large that the named shells are a poor description. Most metals' empty p shells aren't projected on, so their neighbours' counts and shares take in part of that weight.", "The remaining notes are on the crystal's structure and ground state.", "At its size, the gap in r²SCAN+rVV10 is typically 20 to 40% too narrow, by our tests, and can be under half the real one."]}, "run_times": {"this_property": ["Our DFT code, r²SCAN+rVV10 single point with density of states (6 atoms, 144 k-points, 1,764-point k-mesh for the density of states): 39 s on 16 vCPUs (Intel Xeon)."]}}